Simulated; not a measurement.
{"formula": "MgCu", "space_group": "Pm-3m", "property": "optical response and colour of a metal", "method": {"name": "r²SCAN", "program": "dft", "known_error": "In our tests on 21 metals, its reflectance near 633 nm missed the measured one by 4 percentage points in the median, but by 19 to 28 in copper, TiN and AuAl₂, and in an earlier test by 38 in VN."}, "notes": ["The spectrum is that of independent particles, without local fields or spin–orbit coupling. The free electrons' damping isn't calculated, but taken as 0.1 eV. The transitions between bands are smeared by 0.1 eV, and their lifetimes, which would smooth peaks and dips, are left out.", "A reflectance is a flat surface's at normal incidence, and the colour is that of its mirror reflection in daylight. They and ε are means over polarisations. The film is free-standing and has that mean ε, and the sunlight is AM1.5G. The sphere is far smaller than the wavelength, and a value for a range is a mean over photon energy. The dip is the lowest clear local minimum from 390 to 750 nm, and its place is only rough.", "r²SCAN puts the filled d bands of Cu too high, so any transitions from them begin too low, in a true metal by some tenths of an eV.", "The lowest plasmon is taken as the first energy at which ε₁ rises through zero with an ε₂ under 2, or under 5 if that zero is sharp. The strongest peak of energy loss can lie far higher. Over 8 eV ε₁ often grazes zero, so the plasmon can be many eV wide, and another zero could have counted. Its energy hasn't been tested against measurement."], "caution": "The crystal's structure or ground state is in some doubt; see the notes after the results.", "structure": {"cell": {"a": 3.119}, "sites": [["Mg", "1a", 0, 0, 0], ["Cu", "1b", 0.5, 0.5, 0.5]], "relaxed_in": "r²SCAN", "starting_structure": "a calculated one from the Materials Project"}, "values": {"unscreened_plasma_energy_of_free_electrons_eV": 8.67, "lowest_plasmon_eV": 12.03, "interband_onset_eV": null, "reflectance_percent": {"450 nm": 81, "550 nm": 83, "633 nm": 74, "650 nm": 71}, "permittivity_at_633_nm": {"ε1": -20, "ε2": 27}, "dip_in_reflectance": {"wavelength_nm": 670, "reflectance_percent": 69}, "interband_ε2": {"0.5 eV": 11, "0.75 eV": 21, "1 eV": 16, "1.25 eV": 14, "1.5 eV": 16, "2 eV": 24, "3 eV": 4.3, "5 eV": 3.2}, "plasmonic_quality_−ε1/ε2_at_633_nm": 0.76, "colour_CIELAB": {"L*": 93, "a*": -4, "b*": 0, "C*": 4}, "sunlight_absorbed_by_an_opaque_piece_percent": 18, "daylight_through_a_10_nm_film_percent": 21, "absorption_of_a_small_sphere_in_water_um2_per_um3": {"400 to 700 nm": 12, "700 to 1350 nm": 2.9}, "mean_interband_ε2_from_800_to_2500_nm": 16}, "ground_state": {"method": "r²SCAN", "program": "dft", "energy_above_hull_meV_per_atom": 50, "magnetic_order": "none"}, "notes_on_the_results": {"notes": ["With the transitions between bands, the lowest plasmon lies at 12.03 eV, where the mean ε₁ rises through zero and ε₂, with the free electrons' part, is 0.77.", "Up to 8 eV, the mean ε₂ of the transitions between bands has local peaks of 24 at 0.8 eV, 26 at 1.9 eV and 5.2 at 4.3 eV. It is already over 1 at 0.3 eV, the lowest energy that is looked at, so no onset is given. A clear window, in which it stays under 1 just above the plasmon, is looked for only where the plasmon lies under 5 eV.", "Between 0.5 and 5 eV, a small sphere of it in water absorbs with its most prominent peak at 1.80 eV, where its cross-section for each volume is 7.3 μm² per μm³ and ε is −14 + 21i. By 5 eV that cross-section has risen further, to 161. The sphere's plasmon needs ε₁ near −3.5 and a small ε₂.", "The remaining notes are on the crystal's structure and ground state.", "Learned potentials relaxed some other structures of this formula and put them higher, and DFT didn't calculate them, so one may still be lower."]}, "run_times": {"this_property": ["r²SCAN single point with independent-particle optics (2 atoms, 2,048 k-points, 26 bands, k·p interpolation between the k-points): 16 s on 4 vCPUs (Intel Xeon)."]}}